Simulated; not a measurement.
{"formula": "EuPO4", "space_group": "P2_1/c", "property": "the elastic constants, and the bulk, shear and Young's moduli", "method": {"name": "small strains, starting from the crystal as relaxed in r²SCAN+D4", "program": "our DFT code", "run_in": "r²SCAN+D4", "as_run": ["Our DFT code strained the relaxed crystal, in r²SCAN+D4."], "in_general": "The cell is strained slightly along each independent direction, its atoms are relaxed, and the elastic constants are read from the stresses, in the ground state's own method and magnetic order. The moduli are Hill's means for a dense polycrystal at 0 K. They say how a perfect crystal gives at first, and nothing of when it yields or breaks. Our DFT code, VASP or ABINIT gives the forces and stresses, and our own scripts fit the constants to them. Outside our DFT code they also relax the atoms, and they correct VASP's stress for its cutoff."}, "notes": ["Our DFT code strained the relaxed crystal, in r²SCAN+D4."], "values": {"bulk_modulus_in_GPa": 121, "shear_modulus_in_GPa": 62, "Young's_modulus_in_GPa": 158}, "structure": {"cell": {"a": 6.348, "b": 6.886, "c": 8.035, "beta": 126.47}, "sites": [["Eu", "4e", 0.1823, 0.1586, 0.278], ["P", "4e", 0.3108, 0.6632, 0.1971], ["O", "4e", 0.1197, 0.6631, 0.6169], ["O", "4e", 0.1895, 0.5054, 0.2511], ["O", "4e", 0.3388, 0.604, 0.0268], ["O", "4e", 0.4071, 0.213, 0.1212]], "relaxed_in": "r²SCAN+D4", "starting_structure": "a measured one from the Crystallography Open Database"}, "notes_on_the_results": {"notes": ["Elastic constants in GPa (atoms relaxed under strains of about 1%, x along a and y in the plane of a and b): C₁₁ = 252, C₁₂ = 65.5, C₁₃ = 71.1, C₂₂ = 232, C₂₃ = 71.8, C₃₃ = 202, C₄₄ = 55.4, C₅₅ = 53.6, C₆₆ = 53.3, C₁₅ = 1.9, C₂₅ = −15.4, C₃₅ = −16.7, C₄₆ = −13.8.", "A polycrystal, by Hill's mean: bulk modulus 121 GPa, shear modulus 61.7 GPa, Young's modulus 158 GPa, Poisson's ratio 0.28.", "A scan of these strained cells with the program dftd4 found no sharp step in D4."]}, "run_times": {"this_calculation": ["Our DFT code, r²SCAN+D4 relaxation in a fixed cell for the elastic constants, 9 runs (24 atoms, 8×8×8 k-mesh, spin-polarised): from 3.2 min (1 step) to 43 min (6 steps) on 16 vCPUs, summing to 3.6 h.", "dftd4, D4 dispersion coefficients under strain (24 atoms): 1 s on 4 vCPUs (AMD EPYC).", "Together these used 57 vCPU-hours."]}}